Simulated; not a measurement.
{"property": "formation energy and charge levels of a defect in a 2D semiconductor or insulator", "host": "monolayer PtSe₂ (1T)", "formula": "PtSe2", "defect": "Ge on a site of Se", "symbol": "Ge_Se", "series": ["Atoms on a site of Se, in monolayer PtSe₂, with what is put in changing", "Monolayers with Ge on the site of an anion, with the host changing"], "method": "Plane-wave PAW DFT in our DFT code, on a free-standing monolayer that repeats only in its plane, with no symmetry and no vibrations. r²SCAN+rVV10 made 74 rough relaxations in a cell of 36 sites at one k-point, from different sites, remade bonds, random moves and net spins, and from the lowest neutral shapes among 120 relaxations in the learned potential PET-MAD and in another. r²SCAN+rVV10 relaxed the lowest few at each charge in the main cell of 75 sites at Γ, and HSE06, which has no dispersion here, relaxed the lowest few of those, and each charge's shape at the next. r²SCAN+rVV10 also tried HSE06's lowest. rev-vdW-DF2 relaxed only r²SCAN+rVV10's lowest, or failing that HSE06's. Each of these three functionals has its own lattice, which is held. Forces were brought under 0.025 eV/Å. The charges from −2 to +2 were tried. The screened hybrid is a single point on HSE06's structure. It is r²SCAN with a share of exact exchange that follows the sheet's calculated screening, from 6% at short range to 100% at long range. Spin–orbit coupling is only in the values that name it, which are single points with any moment along the normal. Each listed charge's lowest state in the main cell was tested by our DFT code's search for lower electronic states. A charged cell is corrected to a lone defect by our own form of the dielectric-slab correction (after Komsa and others, Phys. Rev. X 4, 031044), with r²SCAN+rVV10's static polarisabilities and the far atoms' potentials.", "lab_check_and_known_error": "This kind missed its lab check for levels, sites and ionisation energies, and passed it for the type of doping. The levels were measured by tunnelling in Mo and W dichalcogenides on substrates, while these sheets are free, and are themselves uncertain by 0.1 to 0.35 eV. With spin–orbit shifts added, HSE06's one-electron levels missed 21 measured depths by 0.30 eV on average (14% of the gap, against a mark of 10%), mostly by being shallower, and ordered 87% of clearly different pairs rightly. Its charge transition levels missed 12 by 0.29 eV (15%), the screened hybrid's by 0.27 (14%), and both ordered only 55% rightly. HSE06 had the measured type of doping in 24 of 26 cases, and the site, shape or spin in 10 of 14, some of them measured on thicker crystals, and two hosts' ionisation energies missed by 3% on average. Before doubtful measurements were set aside those were 25 of 29, 10 of 15 and, for three hosts, 6%. No formation energy was checked against a measurement. In r²SCAN+rVV10, and mostly in Mo and W dichalcogenides, a cell about twice as large moved formation energies and levels by 0.02 eV on average (under 1% of the mean energy or gap), though a shallow carrier's can move by 0.2. In that functional VASP repeated 49 formation energies to 0.02 eV on average (0.7% of their mean size), and 99 levels to under 0.01 eV (0.3% of the gap). In 59 cases from across this kind, a search with three times the starts found an HSE06 state that was over 0.1 eV lower (4% of a typical gap) at 10 of 195 charges, by up to 0.85 eV, though at none in a Mo or W dichalcogenide.", "definitions": "A defect counts as named while its guests stay near their sites and no other atom leaves its own by most of a bond. Other defects of the same atoms, such as swaps, weren't searched in full. Charge transition levels are thermodynamic, between the lowest shapes and spins found at each charge, and include the weakly screened energy of charging a sheet in vacuum. Of the band gaps, only the screened hybrid's and G₀W₀'s have that energy too, so a level just beyond another method's edge (a negative depth) can be inside a free sheet's gap. The screened hybrid's depths can be a few tenths of an eV too large, as its gap is mostly wider than G₀W₀'s and lacks spin–orbit coupling. A substrate or a dielectric would narrow the gap, and make donors and acceptors shallower. A carrier spreads over the cell if its mean weight on the outer half of the atoms is over 60% of that on all. A charge that is only such a carrier isn't counted, and a method that doesn't hold a charge has no value for its levels. A defect that is positive at mid-gap acts as a donor, and one that is negative as an acceptor, while a neutral one may still be a deep trap. There two charges are given where a level lies within 0.1 eV, and a neutral defect's spread carrier counts as given up. The screening length is 2π times the in-plane polarisability. One-electron levels are Kohn–Sham eigenvalues above that method's valence band, aligned by the far atoms with no charge correction. They're among the ten bands on either side of the last filled one, less those that spread over the cell. Without spin or spin–orbit coupling each holds two electrons. HSE06's solid reservoirs have r²SCAN+rVV10's cells, which are scaled to its own minimum unless they hold layers, chains or molecules. In a limit that is rich in one of the host's elements, the monolayer sets the other's, and no further compound is considered. A method in which the monolayer is unstable against its elements has no such limits. Heights count from the bent sheet, and nearest atoms are in Å from the defect's middle, with z along the normal. Moments are Hirshfeld's. A small v is a vacancy.", "notes": ["HSE06 suits metals poorly, so its formation energies that rest on metallic Pt are less sure, though the levels don't rest on that. In HSE06, r²SCAN+rVV10 and rev-vdW-DF2 that metal has a cohesion of about 4.9, 6.1 and 5.9 eV an atom.", "Ge_Se(-2) fits the model of its charge poorly, so its correction is less sure.", "In HSE06 the level to the charge +2 lies well inside the valence band, and isn't listed.", "In HSE06 the charge +1 is stable over less than 0.15 eV, which is within the method's error."], "host_values": {"lattice_constants_Å": {"HSE06": [3.692], "r²SCAN+rVV10": [3.684], "rev-vdW-DF2": [3.719]}, "bonds_in_HSE06_Å": {"Pt–Se": [2.5]}, "band_gap_eV": {"HSE06": 1.98, "screened hybrid": 2.47, "r²SCAN+rVV10": 1.57, "rev-vdW-DF2": 1.3, "r²SCAN+rVV10 with spin–orbit coupling": 1.4, "G₀W₀ from r²SCAN, on HSE06's structure": 2.35}, "valence_band_from_the_vacuum_eV": {"HSE06": -6.13, "screened hybrid": -6.44, "r²SCAN+rVV10": -5.95, "rev-vdW-DF2": -5.86, "r²SCAN+rVV10 with spin–orbit coupling": -5.75}, "static_screening_length_in_r²SCAN+rVV10_Å": 45.9, "formation_energy_eV_per_formula_unit": {"HSE06": -1.55, "r²SCAN+rVV10": -1.06, "rev-vdW-DF2": -0.88}}, "formation_energy_when_neutral_eV": {"from diamond-structure Ge and solid Se (P3_121)": {"HSE06": 1.28, "r²SCAN+rVV10": 1.3, "rev-vdW-DF2": 1.04}, "on the two limits": "They are lower bounds, since a guest's own compounds with the host's elements may form first, which can raise them by several eV.", "Pt-rich, with Ge from diamond-structure Ge": {"HSE06": 0.5, "r²SCAN+rVV10": 0.77, "rev-vdW-DF2": 0.6}, "Se-rich, with Ge from diamond-structure Ge": {"HSE06": 1.28, "r²SCAN+rVV10": 1.3, "rev-vdW-DF2": 1.04}}, "charge_with_the_Fermi_level_at_mid_gap": {"HSE06": "0", "screened hybrid": "0", "r²SCAN+rVV10": "0", "rev-vdW-DF2": "0"}, "charges_stable_within_the_gap": {"HSE06": [1, 0, -1], "screened hybrid": [1, 0, -1]}, "charge_transition_levels": [{"transition": "(+1/0)", "from_the_vacuum_eV": {"HSE06": -6.11, "screened hybrid": -6.09, "r²SCAN+rVV10": -6.02, "rev-vdW-DF2": -5.97, "r²SCAN+rVV10 with spin–orbit coupling": -5.93}, "above_the_valence_band_eV": {"HSE06": 0.02, "screened hybrid": 0.35, "r²SCAN+rVV10": -0.07, "rev-vdW-DF2": -0.11, "r²SCAN+rVV10 with spin–orbit coupling": -0.18}, "below_the_conduction_band_eV": {"HSE06": 1.96, "screened hybrid": 2.12, "r²SCAN+rVV10": 1.64, "rev-vdW-DF2": 1.41, "r²SCAN+rVV10 with spin–orbit coupling": 1.57}}, {"transition": "(0/-1)", "from_the_vacuum_eV": {"HSE06": -4.68, "screened hybrid": -4.71, "r²SCAN+rVV10": -4.67, "rev-vdW-DF2": -4.66, "r²SCAN+rVV10 with spin–orbit coupling": -4.65}, "above_the_valence_band_eV": {"HSE06": 1.45, "screened hybrid": 1.73, "r²SCAN+rVV10": 1.28, "rev-vdW-DF2": 1.2, "r²SCAN+rVV10 with spin–orbit coupling": 1.1}, "below_the_conduction_band_eV": {"HSE06": 0.53, "screened hybrid": 0.74, "r²SCAN+rVV10": 0.3, "rev-vdW-DF2": 0.1, "r²SCAN+rVV10 with spin–orbit coupling": 0.29}}, {"transition": "(-1/-2)", "from_the_vacuum_eV": {"HSE06": -3.81, "screened hybrid": -3.8, "r²SCAN+rVV10": -3.76, "rev-vdW-DF2": -3.87, "r²SCAN+rVV10 with spin–orbit coupling": -3.72}, "above_the_valence_band_eV": {"HSE06": 2.32, "screened hybrid": 2.64, "r²SCAN+rVV10": 2.19, "rev-vdW-DF2": 2.0, "r²SCAN+rVV10 with spin–orbit coupling": 2.03}, "below_the_conduction_band_eV": {"HSE06": -0.34, "screened hybrid": -0.17, "r²SCAN+rVV10": -0.61, "rev-vdW-DF2": -0.69, "r²SCAN+rVV10 with spin–orbit coupling": -0.64}}], "agreement_of_the_methods": "HSE06, r²SCAN+rVV10 and rev-vdW-DF2 agree on the sign of the formation energy from the elements, and span 0.26 eV, or 20% of the largest. HSE06, screened hybrid, r²SCAN+rVV10 and rev-vdW-DF2 agree on its charge at mid-gap. From the vacuum, the 4 functionals' (+1/0) levels span 0.14 eV, or 7% of HSE06's gap. From the vacuum, the 4 functionals' (0/-1) levels span 0.05 eV, or 3% of HSE06's gap. From the vacuum, the 4 functionals' (-1/-2) levels span 0.11 eV, or 6% of HSE06's gap.", "states": [{"charge": 1, "method": "HSE06", "net_spin_μB": 1, "structure": "One Ge lies 0.43 Å inwards and 0.06 Å sideways from a site of Se, with 3 Pt at 2.35, 2.39 and 2.41 Å.", "largest_moments_μB": ["Se 0.26", "Se 0.17", "Ge 0.06", "Pt 0.06"], "Bader_charges_e": ["Ge +0.89"], "one_electron_levels_in_the_gap_eV": {"HSE06": ["1.34: up, empty, 41% on Se, 32% on Pt, 26% on Ge", "0.49: down, empty, 71% on Se, 20% on Pt, 9% on Ge", "1.46: down, empty, 43% on Se, 31% on Pt, 26% on Ge"], "r²SCAN+rVV10 with spin–orbit coupling": ["0.16: empty", "0.84: empty", "0.90: empty"]}, "charge_correction_eV": 0.75, "nearest_atoms": ["Ge 0.00 0.00 0.89", "Pt -0.03 -2.19 0.03", "Pt 1.88 1.19 0.03", "Pt -1.92 1.18 0.02", "Se 1.81 -1.00 -1.25", "Se -1.86 -1.00 -1.26", "Se -0.02 2.21 -1.28", "Se -3.72 0.07 1.33", "Se 3.68 0.09 1.34", "Se 1.82 -3.21 1.33", "Se -1.88 3.28 1.31", "Se 1.86 3.30 1.31", "Se -1.87 -3.22 1.32"]}, {"charge": 0, "method": "HSE06", "net_spin_μB": 0, "structure": "One Ge lies 0.45 Å inwards from a site of Se, with 3 Pt at 2.37 Å.", "Bader_charges_e": ["Ge +0.88"], "one_electron_levels_in_the_gap_eV": {"HSE06": ["0.21 (×2): filled, 76% on Se, 18% on Pt, 7% on Ge", "1.53: empty, 41% on Se, 32% on Pt, 27% on Ge"], "r²SCAN+rVV10 with spin–orbit coupling": ["0.00 (×2): filled", "0.17 (×2): filled", "0.97 (×2): empty"]}, "nearest_atoms": ["Ge 0.00 0.00 0.84", "Pt 0.00 -2.22 -0.01", "Pt 1.92 1.11 -0.01", "Pt -1.92 1.11 -0.01", "Se -1.85 -1.07 -1.29", "Se 1.85 -1.07 -1.29", "Se 0.00 2.14 -1.29", "Se 1.85 -3.24 1.29", "Se 3.73 0.02 1.29", "Se -1.85 -3.24 1.29", "Se -1.88 3.22 1.29", "Se 1.88 3.22 1.29", "Se -3.73 0.02 1.29"], "next_states_found": [{"higher_by_eV": {"HSE06": 0.51}, "net_spin_μB": 2, "structure": "One Ge lies 0.11 Å inwards and 0.09 Å sideways from a site of Se, with 3 Pt at 2.41, 2.48 and 2.52 Å."}]}, {"charge": -1, "method": "HSE06", "net_spin_μB": 1, "structure": "One Ge lies 0.19 Å inwards from a site of Se, with 3 Pt at 2.45 Å.", "largest_moments_μB": ["Ge 0.35", "Pt 0.10", "Pt 0.10", "Pt 0.10", "Se 0.08", "Se 0.08", "Se 0.08"], "Bader_charges_e": ["Ge +0.76"], "one_electron_levels_in_the_gap_eV": {"HSE06": ["0.30 (×2): up, filled, 75% on Se, 19% on Pt, 6% on Ge", "0.72: up, filled, 48% on Se, 27% on Ge, 25% on Pt", "0.45 (×2): down, filled, 71% on Se, 20% on Pt, 9% on Ge", "1.69: down, empty, 39% on Se, 33% on Pt, 28% on Ge"], "r²SCAN+rVV10 with spin–orbit coupling": ["0.14: filled", "0.21: filled", "0.31: filled", "0.41: filled", "0.60: filled", "1.18: empty"]}, "charge_correction_eV": 0.72, "nearest_atoms": ["Ge 0.00 0.00 1.11", "Pt 0.00 -2.18 0.00", "Pt 1.89 1.09 0.00", "Pt -1.89 1.09 0.00", "Se 1.83 -1.05 -1.26", "Se -1.83 -1.05 -1.26", "Se 0.00 2.11 -1.26", "Se -1.87 3.21 1.28", "Se 1.84 -3.22 1.28", "Se 3.71 0.02 1.28", "Se 1.87 3.21 1.28", "Se -1.85 -3.22 1.28", "Se -3.72 0.02 1.28"]}, {"charge": -2, "method": "HSE06", "net_spin_μB": 0, "structure": "One Ge lies 0.06 Å outwards from a site of Se, with 3 Pt at 2.53 Å.", "Bader_charges_e": ["Ge +0.66"], "one_electron_levels_in_the_gap_eV": {"HSE06": ["0.58 (×2): filled, 72% on Se, 21% on Pt, 7% on Ge", "0.84: filled, 48% on Se, 27% on Ge, 26% on Pt"], "r²SCAN+rVV10 with spin–orbit coupling": ["0.39 (×2): filled", "0.58 (×2): filled", "0.77 (×2): filled"]}, "charge_correction_eV": 3.01, "nearest_atoms": ["Ge 0.00 0.00 1.33", "Pt 0.00 -2.13 -0.02", "Pt -1.85 1.07 -0.02", "Pt 1.85 1.07 -0.02", "Se 1.81 -1.05 -1.28", "Se 0.00 2.10 -1.28", "Se -1.82 -1.05 -1.28", "Se 1.83 -3.20 1.25", "Se -1.86 3.19 1.25", "Se 3.69 0.02 1.25", "Se 1.86 3.19 1.25", "Se -1.83 -3.20 1.25", "Se -3.69 0.02 1.25"]}], "lowest_neutral_shapes_of_the_search": [{"method": "r²SCAN+rVV10, roughly, in the small cell", "above_the_lowest_eV": 0.0, "net_spin_μB": 0, "structure": "One Ge lies 0.42 Å inwards from a site of Se, with 3 Pt at 2.38 Å."}, {"method": "r²SCAN+rVV10, roughly, in the small cell", "above_the_lowest_eV": 0.36, "net_spin_μB": 2, "structure": "One Ge lies 0.13 Å inwards and 0.06 Å sideways from a site of Se, with 3 Pt at 2.42, 2.45 and 2.51 Å."}], "run_times": ["r²SCAN+rVV10 single point in our DFT code (36 atoms): 16 s on 4 vCPUs (AMD EPYC).", "r²SCAN+rVV10 rough relaxations of the search, up to eight in turn, in our DFT code, 18 runs (36 atoms): 49 to 586 s each on 4 vCPUs (AMD EPYC, Intel Xeon).", "relaxations with a learned potential, and not DFT (36 atoms): 8 s on one shared H100.", "relaxations with the learned potential PET-MAD, and not DFT (36 atoms): 41 s on 16 vCPUs (Intel Xeon).", "r²SCAN+rVV10 single point in our DFT code, 7 runs (75 atoms): 33 to 270 s each on 16 vCPUs (AMD EPYC, AMD EPYC 9755, Intel Xeon, Intel Xeon 6975P-C).", "r²SCAN+rVV10 relaxation in our DFT code, 10 runs (75 atoms): 86 to 314 s each on 16 vCPUs (AMD EPYC, Intel Xeon, Intel Xeon 6975P-C).", "HSE06 single point in our DFT code (75 atoms): 15 s on one H200.", "HSE06 relaxation in our DFT code, 8 runs (75 atoms): 176 to 669 s each on 16 vCPUs (AMD EPYC, AMD EPYC 9755, Intel Xeon).", "HSE06 relaxation in our DFT code, 5 runs (75 atoms): 13 to 21 s each on one H200.", "HSE06 search for a lower electronic state in our DFT code (75 atoms): 454 s on 32 vCPUs (AMD EPYC).", "r²SCAN+rVV10 search for a lower electronic state in our DFT code, 5 runs (75 atoms): 165 to 967 s each on 16 vCPUs (AMD EPYC, Intel Xeon).", "screened hybrid single point in our DFT code (75 atoms): 23 s on one H200.", "screened hybrid single point with a search for a lower electronic state in our DFT code, 5 runs (75 atoms): 1,024 to 2,373 s each on 32 vCPUs (AMD EPYC, Intel Xeon).", "rev-vdW-DF2 single point in our DFT code (75 atoms): 21 s on 16 vCPUs (AMD EPYC).", "rev-vdW-DF2 relaxation with a search for a lower electronic state in our DFT code, 5 runs (75 atoms): 87 to 152 s each on 16 vCPUs (AMD EPYC, AMD EPYC 9755, AMD EPYC 9R45, Intel Xeon).", "r²SCAN+rVV10 spin–orbit single point in our DFT code (75 atoms): 12 s on one H100.", "r²SCAN+rVV10 spin–orbit single point with a search for a lower electronic state in our DFT code, 5 runs (75 atoms): 228 to 807 s each on 32 vCPUs (AMD EPYC, Intel Xeon).", "HSE06 search for a lower electronic state in our DFT code, 4 runs (75 atoms): 607 to 1,428 s each on 16 vCPUs (AMD EPYC, Intel Xeon)."]}